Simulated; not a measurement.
{"formula": "Hf2N2S", "space_group": "P-3m1", "property": "orbital make-up of the electronic states", "method": {"name": "r²SCAN, with Löwdin's projections of the states", "program": "our DFT code", "known_error": "In our tests on 61 crystals, our DFT code and VASP agreed within 0.05 eV on a centre and 1 point on a share nine times in ten, but another choice of orbitals often changes a share by 10 to 60% of itself, and typically moves a centre by 0.1 eV, or by 0.3 for an early metal's d and 0.7 for a metal's p."}, "notes": ["Our DFT code projects the states on free atoms' orbitals, made orthogonal by Löwdin's method, and our own script averages over energy, so counts and shares are approximate.", "A shell's centre is the mean energy of the middle 80% of its filled states, over all its element's atoms, and its marks are the means around their 10% and 90% points. Its count includes its share of the bonds, so a formally empty shell has one too.", "What a shell has below the lowest energy that is counted, as in the 2s bands of N, O and F, is left out, so its count can be short.", "Energies are from the valence-band top, and states are counted down to −12 eV. A shell may have gaps between its marks, so its centre is a mean and needn't be a level. Weight in a distant band can pull a mark far out, and the centre too.", "The shares of the highest filled and the lowest empty state are means over any states that are degenerate with them. Those within 0.3 eV can differ, since a flatter band nearby can outweigh that state.", "The rest of the states lies in shells that aren't named, such as most elements' outer s, or in no orbital, as between the atoms. Most metals' empty p shells aren't projected on, so their neighbours' counts and shares take in part of that weight.", "These states are calculated without spin–orbit coupling, which would split Hf 5d.", "The remaining notes are on the crystal's structure and ground state.", "A real form can lie above another if it is made at high pressure or temperature. DFT can also misrank two forms, as r²SCAN puts rutile above anatase, and hcp Co above bcc.", "The gap in r²SCAN is typically 20 to 30% too narrow, by our tests."], "caution": "The crystal's structure or ground state is in some doubt; see the notes after the results.", "structure": {"cell": {"a": 3.579, "c": 6.418}, "sites": [["Hf", "2d", "1/3", "2/3", 0.2966], ["N", "2d", "1/3", "2/3", 0.6342], ["S", "1a", 0, 0, 0]], "relaxed_in": "r²SCAN", "starting_structure": "a calculated one from the Materials Project"}, "values": {"filled_shells": {"Hf 5d": {"electrons_per_atom": 2.0, "centre_eV": -3.93, "lower_mark_eV": -5.6, "upper_mark_eV": -1.9}, "N 2p": {"electrons_per_atom": 4.1, "centre_eV": -3.37, "lower_mark_eV": -5.3, "upper_mark_eV": -1.4}, "S 3p": {"electrons_per_atom": 4.8, "centre_eV": -3.16, "lower_mark_eV": -5.3, "upper_mark_eV": -1.4}}, "shares_within_0.3_eV_of_the_valence_band_top_percent": {"N 2p": 66, "S 3p": 27, "Hf 5d": 4, "the rest": 3}, "shares_within_0.3_eV_of_the_conduction_band_bottom_percent": {"Hf 5d": 86, "N 2p": 7, "S 3p": 1, "the rest": 6}, "shares_of_the_highest_filled_state_percent": {"N 2p": 70, "S 3p": 26, "Hf 5d": 2, "the rest": 2}, "shares_of_the_lowest_empty_state_percent": {"Hf 5d": 88, "N 2p": 6, "the rest": 6}}, "ground_state": {"method": "r²SCAN", "program": "our DFT code", "energy_above_hull_meV_per_atom": 15, "magnetic_order": "none"}, "notes_on_the_results": {"notes": ["The remaining notes are on the crystal's structure and ground state.", "The crystal lies 15 meV per atom above another structure of this formula, one built by analogy with a form of Zr₂N₂S, in space group P6_3/mmc."]}, "run_times": {"this_property": ["Our DFT code, r²SCAN single point with density of states (5 atoms, 256 k-points, 2,916-point k-mesh for the density of states): 18 s on 4 vCPUs (Intel Xeon)."]}}